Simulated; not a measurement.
{"formula": "Ba6Ru3O14", "space_group": "P3", "property": "orbital make-up of the electronic states", "method": {"name": "r²SCAN, with Löwdin's projections of the states", "program": "our DFT code", "known_error": "In our tests on 61 crystals, our DFT code and VASP agreed within 0.05 eV on a centre and 1 point on a share nine times in ten, but another choice of orbitals often changes a share by 10 to 60% of itself, and typically moves a centre by 0.1 eV, or by 0.3 for an early metal's d and 0.7 for a metal's p."}, "notes": ["Our DFT code projects the states on free atoms' orbitals, made orthogonal by Löwdin's method, and our own script averages over energy, so counts and shares are approximate.", "A shell's centre is the mean energy of the middle 80% of its filled states, over all its element's atoms, and its marks are the means around their 10% and 90% points. Its count includes its share of the bonds, so a formally empty shell has one too.", "What a shell has below the lowest energy that is counted, as in the 2s bands of N, O and F, is left out, so its count can be short.", "Energies are from the Fermi level, and states are counted down to −12 eV, or −17 for Ba 5p. A shell may have gaps between its marks, so its centre is a mean and needn't be a level. Weight in a distant band can pull a mark far out, and the centre too.", "Densities of states are of both spins, and are converged to about 5%, except beside narrow peaks and in dips. Those at the Fermi level are averaged over about 0.1 eV, so beside a steep edge they take in its tail.", "The rest of the states lies in shells that aren't named, such as most elements' outer s, or in no orbital, as between the atoms. Most metals' empty p shells aren't projected on, so their neighbours' counts and shares take in part of that weight.", "The empty d shell of Ba is projected on for the shares, and not for the counts.", "The d shell of Ba is wide enough to take in part of the neighbours' states, so its weight at the Fermi level can be too high.", "These states are calculated without spin–orbit coupling, which would split Ba 5p.", "The remaining notes are on the crystal's structure and ground state.", "Without a U, r²SCAN can turn an insulating oxide or halide with moments into a metal.", "r²SCAN can give a metal moments that are too large, or that the real one lacks, and can choose the wrong order."], "caution": "The crystal's structure or ground state is in some doubt; see the notes after the results.", "values": {"filled_shells": {"Ba 5p": {"electrons_per_atom": 5.8, "centre_eV": -12.29, "lower_mark_eV": -12.7, "upper_mark_eV": -11.1}, "Ru 4d": {"electrons_per_atom": 5.6, "centre_eV": -5.42, "lower_mark_eV": -7.3, "upper_mark_eV": -0.8}, "O 2p": {"electrons_per_atom": 4.9, "centre_eV": -3.84, "lower_mark_eV": -6.5, "upper_mark_eV": -1.6}}, "states_at_the_fermi_level_per_eV_per_atom": 0.39, "mean_states_per_eV_per_atom_in_ranges_from_the_fermi_level": {"−1.5 to 0 eV": 0.26, "−0.3 to 0 eV": 0.15, "0 to 0.3 eV": 0.28, "0 to 1.5 eV": 0.4}, "shares_at_the_fermi_level_percent": {"Ru 4d": 50, "O 2p": 44, "Ba 5d": 3, "the rest": 3}, "states_at_the_fermi_level_per_eV_per_atom_of_its_element": {"Ba 5d": 0.048, "Ru 4d": 1.49, "O 2p": 0.28}}, "structure": {"cell": {"a": 9.549, "c": 5.228}, "sites": [["Ba", "3d", 0.0096, 0.4399, 0], ["Ba", "3d", 0.3122, 0.2261, 0.465], ["Ru", "1a", 0, 0, 0.0238], ["Ru", "1b", "1/3", "2/3", 0.5598], ["Ru", "1c", "2/3", "1/3", 0.7047], ["O", "1a", 0, 0, 0.6836], ["O", "1b", "1/3", "2/3", 0.2195], ["O", "3d", 0.0549, 0.1949, 0.1644], ["O", "3d", 0.1997, 0.7297, 0.6879], ["O", "3d", 0.4681, 0.2713, 0.9133], ["O", "3d", 0.5276, 0.1348, 0.5017]], "relaxed_in": "r²SCAN", "starting_structure": "a calculated one from the Alexandria database"}, "ground_state": {"method": "r²SCAN", "program": "our DFT code", "energy_above_hull_meV_per_atom": 99, "magnetic_order": "ferrimagnetic", "kind_of_order_is_decided_in_this_method": false}, "notes_on_the_results": {"notes": ["Within 1.5 eV of the Fermi level the density of states, per eV and atom and averaged over about 0.1 eV, is highest (0.84) at the upper end of that range. Unaveraged, it is under 0.002, as in a gap or a very light band, from about −0.58 to −0.13 eV.", "The remaining notes are on the crystal's structure and ground state.", "A distortion to a lower symmetry strains the crystal by up to 0.6% and shifts atoms by up to 0.08 Å, which is averaged out in the structure that is given.", "The ground state's Fermi level lies about 0.1 eV above a gap of about 0.5 eV, with 1 electron between them for every 23 atoms, and about 0.5 eV below a gap of about 0.3 eV, with 3 holes between them for every 23 atoms.", "The ground state leaves out spin–orbit coupling, which is strong on Ru, and can change or remove the moments, and with them the order and any gap."]}, "run_times": {"this_property": ["Our DFT code, r²SCAN single point with density of states, 2 runs (46 atoms, 100 k-points, 8×8×8 k-mesh for the density of states, spin-polarised): 43 to 53 min each on 16 vCPUs.", "Of these, the runs added for the analysis of the shells (methods run: r²SCAN) used 14 vCPU-hours.", "Of these, the runs added for the analysis of the Fermi level (methods run: r²SCAN) used 11 vCPU-hours.", "A calculation may also rest on runs that weren't added for it."]}}